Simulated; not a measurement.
{"formula": "C16H6O8Pb2", "space_group": "C2/m", "property": "large polarons", "method": {"name": "r²SCAN+rVV10, by Fröhlich's model and Feynman's solution of it, from the band masses, the Born charges and the vibrations at Γ, with the response to a field in r²SCAN", "program": "dft", "known_error": "In our tests on six simple semiconductors and halides, the electrons' coupling lay within 20% of the value that follows from measurements in five (listed by Devreese, arXiv:cond-mat/0004497) and was half of it in CuCl (whose measured phonon we took from memory), and holes, edges of d or f bands and compounds of Pb, Bi or Po weren't tested."}, "notes": ["Spin–orbit coupling is left out. Where an edge is made of the levels of Pb, other than s levels, it can change that carrier's mass severalfold, and the other values change with the mass.", "Masses are in electron masses, at the polar phonons' energy from each band edge, and α is the Fröhlich coupling. The model leaves out short-range forces, which can trap a carrier whatever its α.", "Here k is in the reciprocal vectors of the cell that is given.", "The remaining notes are on the crystal's structure and ground state.", "The gap in r²SCAN+rVV10 is typically 20 to 30% too narrow, by our tests."], "values": {"electron_frohlich_coupling": null, "electron_polaron_binding_meV": null, "electron_polaron_mass_m_e": null, "hole_frohlich_coupling": 5.35, "hole_polaron_binding_meV": 168, "hole_polaron_mass_m_e": null, "mean_longitudinal_polar_phonon_meV": 28}, "structure": {"cell": {"a": 9.13, "b": 18.686, "c": 4.608, "beta": 117.89}, "sites": [["Pb", "4g", 0, 0.2254, 0], ["H", "4i", 0.113, 0, 0.396], ["H", "8j", 0.0911, 0.3847, 0.7246], ["C", "4i", 0.1986, 0, 0.6556], ["C", "4i", 0.4344, 0, 0.3263], ["C", "8j", 0.1305, 0.4361, 0.8449], ["C", "8j", 0.1889, 0.1323, 0.6407], ["C", "8j", 0.2466, 0.4358, 0.1757], ["O", "8j", 0.1202, 0.1274, 0.3308], ["O", "8j", 0.2047, 0.1908, 0.7917]], "relaxed_in": "r²SCAN+rVV10", "starting_structure": "a measured one from the Crystallography Open Database"}, "ground_state": {"method": "r²SCAN+rVV10", "program": "dft", "energy_above_hull_meV_per_atom": 172, "magnetic_order": "none"}, "notes_on_the_results": {"notes": ["ε∞ is 3.76 and ε₀ is 7.80, and 1/ε∞ − 1/ε₀, as a mean over directions, is 0.140. The longitudinal polar modes that screen most lie between 12 and 174 meV. One mean stands for them only roughly.", "Electrons, at the zone-boundary point k = (0.5, 0.5, −0.5): the conductivity mass is 0.92, and α uses ⟨√m⟩² = 1.5. Summed over the polar modes, α is 3.77, and with a mean phonon of 30 meV the length √(ħ/2mω) is 9.2 Å. The polaron is bound by 118 meV, and its mass is 4.6. With the band's anisotropy, the coupling adds to the polaron's mass, to first order, as α = 5.60 would in a round band. By direction and band, the masses run from about 0.41 to 160 or more, so one mass stands for them only roughly. The polaron's mass is unsure, since at so strong a coupling it rises steeply with any error in α, and the carrier may trap itself. Another valley at a point near the zone-boundary point k = (0, 1, 0), 0.10 eV further from the gap, is left out. None of these numbers for the electrons counts as a value, since in some directions their band turns back short of the energy at which its mass is fitted, so that the fitted masses jump from one direction to the next.", "Holes, at the zone-boundary point k = (0.5, 0.5, −0.5): the conductivity mass is 1.3, and α uses ⟨√m⟩² = 2.7. Summed over the polar modes, α is 5.35, and with a mean phonon of 29 meV the length √(ħ/2mω) is 7.0 Å. The polaron is bound by 168 meV, and its mass is 26. With the band's anisotropy, the coupling adds to the polaron's mass, to first order, as α = 8.92 would in a round band. By direction and band, the masses run from about 0.45 to 62 or more, so one mass stands for them only roughly. The polaron's mass counts as no value, since at so strong a coupling it rises steeply with any error in α, and the carrier may trap itself.", "Each band within 0.12 eV of an edge is calculated out to 0.4 Å⁻¹ from it, and interpolated smoothly between the calculated directions. The conductivity mass is from the carriers' mean squared speed in those bands, by Boltzmann's weights. Their kT is set to two fifths of the phonons' energy, so that a parabolic band's current would be carried at that energy.", "For the coupling and the range of masses, a band is taken as a parabola in each direction, which understates α and the polaron's mass where it flattens further out. Where it doesn't reach the phonons' energy, the parabola is fitted where it comes nearest to that, and is rough. In the coupling, a split-off band counts by its Boltzmann factor at 300 K, or is left out if it's over 0.04 eV away and flat in some direction. A polaron's mass is the conductivity mass times the factor that Feynman's whole solution gives for the ellipsoid that best fits its band."]}, "run_times": {"this_property": ["r²SCAN+rVV10 finite-difference Γ-point phonons with their ground state (32 atoms, 54 k-points): 7.2 min on 16 vCPUs (Intel Xeon).", "r²SCAN DFPT permittivity and Born charges with their ground state (32 atoms, 54 k-points, further k-points of its own for the field's response): 42 s on 16 vCPUs (Intel Xeon).", "r²SCAN+rVV10 single point with band energies, 4 runs (32 atoms, 36 k-points): from 7 s (bands at 14 k-points) to 15 s (bands at 189 k-points) on 16 vCPUs (Intel Xeon), summing to 41 s.", "r²SCAN+rVV10 single point with band energies (32 atoms, 36 k-points, bands at 190 k-points): 36 s on 16 vCPUs (Intel Xeon).", "Together these used 2.5 vCPU-hours."]}}